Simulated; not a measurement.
{"formula": "P2O5", "space_group": "Fdd2", "property": "refractive index and optical absorption", "method": {"name": "r²SCAN by independent particles, moved to HSE06's gap, without excitons, local fields, phonons or spin–orbit coupling", "program": "dft", "known_error": "In our tests on 54 crystals with direct gaps over 1.2 eV, it missed the refractive index measured below the gap by 3% on average, while Abbe numbers were about a quarter too high, and absorption near the edge was often only half the measured."}, "notes": ["The onsets share the error of HSE06's gap. In our tests on 19 crystals other than halides to which it gave over 6 eV, HSE06 missed the measured gap, mostly an edge of absorption, by 0.65 eV on average, and was usually too narrow.", "The remaining notes are on the crystal's structure and ground state.", "A real form can lie above another if it is made at high pressure or temperature. DFT can also misrank two forms, as r²SCAN puts rutile above anatase, and hcp Co above bcc.", "The gap in r²SCAN is typically 20 to 30% too narrow, by our tests."], "values": {"refractive_index_at_long_wavelengths": 1.57, "electronic_permittivity": 2.47, "refractive_index_at_589_nm": 1.58, "refractive_index_at_589_nm_by_polarisation": {"along a": 1.57, "along b": 1.56, "along c": 1.61}, "birefringence_at_long_wavelengths": 0.047, "birefringence_at_589_nm": 0.049, "abbe_number": 84, "onset_of_direct_absorption_at_1_per_μm_eV": 8.0, "onset_above_band_gap_eV": 0.38, "onset_of_direct_absorption_at_10_per_μm_eV": 9.48, "direct_absorption_at_589_nm_per_μm": 0, "efficiency_of_an_ideal_solar_cell_0.5_μm_thick_by_direct_absorption_percent": 0.0}, "measured": ["Measured: refractive index 1.545 (O-form, orthorhombic, at 589 nm, least principal value).", "Measured: refractive index 1.545 (orthorhombic, at 589 nm, least principal value, metastable phase).", "Measured: refractive index 1.589 (O-form, orthorhombic, at 589 nm, greatest principal value).", "Measured: refractive index 1.578 (O-form, orthorhombic, at 589 nm, middle principal value).", "Measured: refractive index 1.578 (orthorhombic, at 589 nm, middle principal value, metastable phase).", "Measured: size of the birefringence 0.044 (orthorhombic (metastable))."], "structure": {"cell": {"a": 8.137, "b": 16.367, "c": 5.321}, "sites": [["P", "16b", 0.0802, 0.0753, 0], ["O", "8a", 0, 0, 0.1431], ["O", "16b", 0.071, 0.3637, 0.4746], ["O", "16b", 0.0842, 0.3062, 0.0188]], "relaxed_in": "r²SCAN", "starting_structure": "a calculated one from the Materials Project"}, "ground_state": {"method": "r²SCAN", "program": "dft", "energy_above_hull_meV_per_atom": 7, "magnetic_order": "none"}, "notes_on_the_results": {"notes": ["Every transition is moved up by 1.21 eV, which makes the least direct gap 7.63 eV, as in HSE06. That is also its band gap.", "The transition across r²SCAN's least direct gap, at Γ, is forbidden or nearly so: its Kane energy 2|p|²/m is under 0.01 eV. The first transition at that point whose mean Kane energy is 1 eV or more lies 0.36 eV higher.", "Direct absorption that is under 1 per μm, but can still matter in a thick piece, begins at the least direct gap of 7.63 eV.", "Some polarisation reaches 1 per μm at 7.89 eV, and at 8.24 eV all of them do, a spread of 0.36 eV. By axis, it is first reached at 7.89 eV along a, 7.99 eV along b and 8.24 eV along c.", "Up to 15 eV, the mean ε₂, smoothed by 0.1 eV, has a peak of 3.3 at 12.3 eV.", "The remaining notes are on the crystal's structure and ground state.", "The crystal's relaxation began in space group P1 with 14 atoms in the primitive cell, and ended within 0.03 Å of the higher symmetry of space group Fdd2.", "The crystal lies 7 meV per atom above another structure of this formula, a measured one (COD 2003536) in space group Pnma, whose strongest bonds, judged by their lengths, form layers."]}, "run_times": {"this_property": ["HSE06 single point with band energies (14 atoms, 30 k-points, bands at 5 k-points): 15 s on 16 vCPUs (Intel Xeon).", "r²SCAN single point with independent-particle optics (14 atoms, 96 k-points, 83 bands, k·p interpolation between the k-points): 60 s on 4 vCPUs (Intel Xeon).", "r²SCAN single point with independent-particle optics (14 atoms, 96 k-points, 1 k-point for the optics, 28 empty bands): 28 s on 4 vCPUs (Intel Xeon).", "Together these used 9.9 vCPU-minutes."]}}